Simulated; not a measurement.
{"material": "amorphous Si₂₆Ge₁₂S₅₃Te₉", "family": "selector and phase-change alloys", "design": {"base": "S", "second": "Ge", "second_percent": 12, "third": "Te", "third_percent": 9, "fourth": "Si", "fourth_percent": 26}, "nominal_atomic_percent": {"Ge": 12.0, "S": 53.0, "Si": 26.0, "Te": 9.0}, "method": "A learned potential (a NEP) cooled 6 melts of about 100 atoms (starting temperature 1200 K) at 0.7 K/ps, under 0.3 GPa, and another, PET-MAD, annealed them. r²SCAN+rVV10 then relaxed each glass's atoms and volume at 0 K. The melts were cooled under a load, which was chosen to bring six trial glasses near their measured densities. So fast a quench leaves more disorder than a real glass has, and the composition may really crystallise or unmix. VASP then calculated the cells in r²SCAN+rVV10 at one k-point, without spin. A cell counts as relaxed if no force is over 0.15 eV/Å. A learned potential proposes how the ions follow a strain or a field, and directions in which it slides are pinned. That can leave one cell's modulus a fifth too high. The moduli are Voigt's averages, an upper bound. Neighbours are counted within 0.4 Å of the sum of their covalent radii but not across four-membered rings, and their means are over the atoms. The mean bond length averages each kind of bond's median. The formation energy is from the elements' crystals and molecules, whose runs had their own cutoff and k-meshes, with no correction. The electrons' responses are plain r²SCAN's. The spectrum is of independent electrons on a finer mesh, with the empty bands raised by HSE06's shift. Tauc's line is fitted where α is 100,000 to 400,000 per cm. The index is at 1550 nm, from that spectrum alone. The index leaves out the defects' absorption, below the Tauc gap or under 0.25 eV in r²SCAN. A nearly gapless cell's index can be a fifth from the others'.", "check_against_measurements": {"summary": "Against measurements on chalcogenide films and glasses, this method's mean error, and its root-mean-square error in a change, were: density 3% low and 4% (32 cases, and 1 with no value); Young's modulus 14% low and 20% (32 cases); index 7% high and 11% (18 cases); dielectric constant κ 4% high and 24% (8 cases, and 2 with no value); Tauc gap 22% low and 29% (27 cases). Over amorphous materials of all sorts, they were 1% high and 2% for 50 bond lengths, and 1% high and 13% for 53 coordination numbers. Between like materials the Tauc gap did no better than predicting no change. There were too few cases to judge dielectric constant κ. No formation energy or thermal conductivity was compared.", "properties": {"density": {"bar": "met", "least_change_taken_as_resolved": "10%"}, "Young's modulus": {"bar": "missed, with an error in a change of 20%, against a bar of 13% and 44% for predicting no change", "least_change_taken_as_resolved": "22%"}, "refractive index": {"bar": "missed, with an error in a change of 11%, against a bar of 3.5% and 22% for predicting no change", "least_change_taken_as_resolved": "13%"}, "mean bond length": {"bar": "missed, with an error in a change of 2.7% among films, against a bar of 2% and 22% for predicting no change", "least_change_taken_as_resolved": "4%"}, "mean coordination number": {"bar": "missed, with an error in a change of 13% (15% among films), against a bar of 10% and 69% for predicting no change", "least_change_taken_as_resolved": "17%"}}, "failed": {"Tauc gap, between like materials": "an error in a change of 29%, against a bar of 9% and 24% for predicting no change"}}, "remarks": ["Tauc's line is fitted to the cells' mean r²SCAN spectrum of independent electrons, raised by that much, where α is 100,000 to 400,000 cm⁻¹."], "density_g_per_cm3": {"mean": 2.558, "standard_error": 0.022, "cells": 6}, "youngs_modulus_gpa": {"mean": 14.583, "standard_error": 0.924, "cells": 6}, "refractive_index": {"mean": 2.194, "standard_error": 0.018, "cells": 4}, "static_dielectric_constant": {"mean": 7.156, "standard_error": 0.382, "cells": 4}, "tauc_gap_ev": {"mean": 2.025, "standard_error": 0.076, "cells": 4}, "mean_coordination": {"mean": 2.737, "standard_error": 0.006, "cells": 6}, "mean_bond_length_angstrom": {"mean": 2.267, "standard_error": 0.003, "cells": 6}, "formation_energy_ev_per_atom": {"mean": -0.453, "standard_error": 0.004, "cells": 6}, "reuss_lower_bound_on_youngs_modulus_gpa": 11.033, "neighbours": {"Ge": {"Ge": {"number": 0.639, "median_distance_angstrom": 2.567}, "S": {"number": 1.472, "median_distance_angstrom": 2.38}, "Si": {"number": 0.069, "median_distance_angstrom": 2.414}, "Te": {"number": 1.014, "median_distance_angstrom": 2.757}}, "S": {"Ge": {"number": 0.333, "median_distance_angstrom": 2.38}, "Si": {"number": 1.726, "median_distance_angstrom": 2.137}}, "Si": {"Ge": {"number": 0.032, "median_distance_angstrom": 2.414}, "S": {"number": 3.519, "median_distance_angstrom": 2.137}, "Si": {"number": 0.103, "median_distance_angstrom": 2.373}, "Te": {"number": 0.346, "median_distance_angstrom": 2.515}}, "Te": {"Ge": {"number": 1.352, "median_distance_angstrom": 2.757}, "Si": {"number": 1.0, "median_distance_angstrom": 2.515}, "Te": {"number": 0.111, "median_distance_angstrom": 2.912}}}, "spectrum": {"note": "Near and below the gap it includes the defect states that so fast a quench leaves.", "photon_energy_ev": [1.0, 1.5, 2.0, 2.5, 3.0, 3.5, 4.0, 4.5, 5.0], "epsilon_2": [0.0, 0.109, 0.294, 0.923, 1.404, 2.48, 3.415, 4.197, 4.848]}, "notes_on_the_results": {"remarks": ["HSE06's highest filled and lowest empty levels at Γ, which may be a defect's, lie 1.99, 1.72, 1.27, 1.68 eV apart in the cells. It puts the six levels on each side of the gap 0.49 eV further apart, on average, than r²SCAN does.", "The cells' own indices are 2.203, 2.191, 2.234, 2.145, and those cells' mean density is 2.560 g/cm³."]}, "run_times": ["melt and quench on a learned NEP in LAMMPS, and an anneal on PET-MAD-S 1.6, 6 runs (100 atoms): 914 to 1,375 s each on 4 vCPUs (AMD EPYC).", "r²SCAN+rVV10 relaxation in VASP, 6 runs (100 atoms): 393 to 3,324 s each on 16 vCPUs (AMD EPYC, Intel Xeon).", "r²SCAN response to a field in VASP, 4 runs (100 atoms): 925 to 2,757 s each on 16 vCPUs (AMD EPYC, Intel Xeon).", "r²SCAN+rVV10 force constants in VASP, 4 runs (100 atoms): 386 to 870 s each on 16 vCPUs (AMD EPYC, Intel Xeon).", "r²SCAN+rVV10 elastic constants in VASP, 6 runs (100 atoms): 1,080 to 1,620 s each on 16 vCPUs (AMD EPYC).", "HSE06 levels in VASP, 4 runs (100 atoms): 125 to 176 s each on 16 vCPUs (AMD EPYC).", "r²SCAN optical spectrum in VASP, 4 runs (100 atoms): 324 to 1,046 s each on 16 vCPUs (AMD EPYC, Intel Xeon)."]}